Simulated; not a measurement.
{"formula": "Hf3Ni2Pd2As4", "space_group": "Pm", "property": "band gap", "method": {"name": "HSE06, without phonons or spin–orbit coupling, but for the values that name the coupling", "program": "dft", "known_error": "In our tests HSE06 closed several narrow gaps, of up to 0.3 eV, and an optical one of 0.75 eV. A zero can also be false where the real crystal has a lower symmetry."}, "structure": {"cell": {"a": 6.454, "b": 3.829, "c": 7.498, "beta": 91.56}, "sites": [["Hf", "1a", 0, 0, 0], ["Hf", "1a", 0.4993, 0, 0.1359], ["Hf", "1b", 0.5643, 0.5, 0.5041], ["Ni", "1a", 0.8899, 0, 0.3706], ["Ni", "1b", 0.1791, 0.5, 0.26], ["Pd", "1a", 0.4017, 0, 0.7495], ["Pd", "1b", 0.6826, 0.5, 0.8799], ["As", "1a", 0.2632, 0, 0.4328], ["As", "1a", 0.8218, 0, 0.6765], ["As", "1b", 0.274, 0.5, 0.9489], ["As", "1b", 0.801, 0.5, 0.2072]], "relaxed_in": "r²SCAN", "starting_structure": "a calculated one from the Open Quantum Materials Database"}, "values": {"band_gap_eV": 0.0, "band_gap_with_spin_orbit_eV": 0.0}, "ground_state": {"method": "r²SCAN", "program": "dft", "energy_above_hull_meV_per_atom": 14, "band_gap_eV": 0.0, "band_gap_with_spin_orbit_eV": 0.0, "magnetic_order": "none"}, "notes_on_the_results": {"notes": ["The valence and conduction bands overlap, by at least 0.44 eV.", "When HSE06 is made self-consistent with spin–orbit coupling, any gap is still under 0.05 eV."]}, "run_times": {"this_property": ["HSE06 single point with band energies (11 atoms, 105 k-points, bands at 17 k-points): 79 s on 16 vCPUs (Intel Xeon).", "HSE06+SOC single point with band energies (11 atoms, 105 k-points, bands at 5 k-points): 6.6 min on 32 vCPUs (Intel Xeon).", "Together these used 3.9 vCPU-hours."]}}